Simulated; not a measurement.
{"formula": "Sc6CoNi5", "space_group": "Cmmm", "property": "magnetic ground state among collinear orders", "method": {"name": "r²SCAN", "program": "dft", "known_error": "On metals of V to Ni other than oxides and halides in our tests, it told rightly whether a magnet has a net moment or is an antiferromagnet in 82 of 96, made strong magnets' net moments 14% too large on average, and gave moments to 13 of 22 that have no magnetic order. Its competing phases and elements may have used any of our builds. Put on one zero, their energies agreed within 0.13 meV per atom in nine of ten, but about one magnetic run in fifty ended in another state."}, "notes": ["The moments are spins alone, and a site's is that within a sphere whose radius is about 0.4 of its atom's shortest bond.", "A label such as Sc1 counts that element's sites, in the structure's order.", "r²SCAN puts the magnetic metals Cr, Fe and Co too low in energy beside many of their compounds, so one that has been made can seem unstable, most of all where that element is among its competing phases.", "Plain r²SCAN's moments in the antiferromagnetic metals that we tested were about right where the measured ones are large, but 1 to 2 μB too high where those are about 2 μB or less. Plain r²SCAN also gives moments, small or large, to many metals that have no magnetic order."], "caution": "Some of these results are doubtful; see the notes after them.", "values": {"magnetic_order": "antiferromagnetic", "kind_of_order_is_decided_in_this_method": true, "net_moment_μB_per_formula_unit": 0.0, "site_moments_μB": {"Sc1": [0.1, -0.1], "Sc2": [0.05, -0.05], "Co": [1.38, -1.38], "Ni1": [0.38, -0.38], "Ni2": [0.24, -0.24], "Ni3": [0.09, -0.09]}, "list_of_orders": [{"order": "the ground state's order (spins opposed in none of the Co–Co pairs at 4.45 Å, none at 6.31 Å and all at 7.04 Å)", "energy_meV_per_magnetic_atom": -49}, {"order": "parallel spins", "energy_meV_per_magnetic_atom": 0}, {"order": "spins opposed in all of the Co–Co pairs at 4.45 Å, none at 6.31 Å and half at 7.04 Å", "energy_meV_per_magnetic_atom": 6.8}, {"order": "spins opposed in none of the Co–Co pairs at 4.45 Å, all at 6.31 Å and none at 7.04 Å", "energy_meV_per_magnetic_atom": 40}]}, "structure": {"cell": {"a": 4.462, "b": 13.379, "c": 6.28}, "sites": [["Sc", "4k", 0, 0, 0.2488], ["Sc", "8n", 0, 0.3333, 0.249], ["Co", "2b", 0.5, 0, 0], ["Ni", "2c", 0.5, 0, 0.5], ["Ni", "4i", 0, 0.1664, 0], ["Ni", "4j", 0, 0.1677, 0.5]], "relaxed_in": "r²SCAN", "starting_structure": "a calculated one from the Alexandria database"}, "ground_state": {"method": "r²SCAN", "program": "dft", "energy_above_hull_meV_per_atom": 6}, "notes_on_the_results": {"notes": ["By their coarse meshes of k-points, the list's energies can be several meV off.", "Spins are parallel out to 6.28 Å, and opposed in all of the Co–Co pairs at 7.05 Å and in none at 7.70 Å. The spins form alternating (010) layers, 6.7 Å apart.", "This is the lowest state found from eight collinear starts. The list's distances and energies, per Co, are from rougher runs with fewer k-points, on the structure relaxed from parallel spins. With the two compared states relaxed and with the full k-points, this state lies 40 meV per Co below parallel spins. The list leaves out further states, from +58 up."]}}